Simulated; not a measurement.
{"formula": "Cd3BeTe4", "space_group": "I-42m", "property": "point defect", "of": {"defect": "Te on Cd's site", "site": ["Cd", "2a", 0, 0, 0]}, "method": {"name": "HSE06 supercell at one k-point, with the atoms held where r²SCAN+rVV10 left them after a search in PBEsol, and corrected for its size", "program": "VASP 6.6.1, with our DFT code for the band gap and the permittivities, and pydefect 0.10.1 for the correction"}, "notes": ["Charges from +4 to −2 were calculated, in a supercell of 48 atoms whose images lie 11.8 Å apart. There, at one mean-value k-point, away from Γ, VASP relaxed 30 defect structures with PBEsol, and then, with r²SCAN+rVV10, the best at each charge that the defect held. A relaxation stops, often at its first step in the second functional, once it is predicted to gain under 4 meV more in the first or 8 meV in the second, and that gain is counted. One that runs out of steps may have up to 50 meV left. The size correction (after Kumagai and Oba) uses a static permittivity of 10.1 to 10.4 by axis. Of two sites it is on the one that is lowest at a charge of +4, by 0.05 eV in PBEsol. Its other charges were started only there, and on another site its levels may differ.", "Only the nearest neighbours are listed, so longer bonds may be left out.", "The remaining notes are on the crystal's structure and ground state.", "The gap in r²SCAN+rVV10 is typically 20 to 30% too narrow, by our tests.", "With spin–orbit coupling a gap in r²SCAN+rVV10 is usually too narrow, so it needn't be nearer the real one than the gap without."], "caution": "Some of these results are doubtful; see the notes after them.", "structure": {"cell": {"a": 6.305, "c": 12.496}, "sites": [["Cd", "2a", 0, 0, 0], ["Cd", "4d", 0, 0.5, 0.25], ["Be", "2b", 0, 0, 0.5], ["Te", "8i", 0.2248, 0.2248, 0.3857]], "relaxed_in": "r²SCAN+rVV10", "starting_structure": "a calculated one from the Alexandria database"}, "values": {"host_band_gap_eV": 2.07, "stable_charges": [2, 1, 0, -2], "further_charges_may_be_stable": true, "transition_levels": [{"charges": "+2/+1", "above_valence_band_eV": 0.01, "below_conduction_band_eV": 2.06}, {"charges": "+1/0", "above_valence_band_eV": 0.37, "below_conduction_band_eV": 1.7}, {"charges": "0/-2", "above_valence_band_eV": 1.47, "below_conduction_band_eV": 0.6}]}, "ground_state": {"method": "r²SCAN+rVV10", "program": "our DFT code", "energy_above_hull_meV_per_atom": 15, "magnetic_order": "none"}, "notes_on_the_results": {"notes": ["VASP then ran HSE06 on five of the defect's structures and on the perfect cell, with the atoms held. Those are the states that were stable in r²SCAN or might become so, and the hybrid hasn't tested any other charge. The valence-band top is the perfect cell's highest level, moved by r²SCAN's step from its k-point to the true top, and the gap of 2.1 eV is HSE06's by our DFT code. These values leave out spin–orbit coupling, which narrows the ground state's gap by 0.27 eV.", "As the Fermi level rises through the gap, the defect's charge goes from +2 to +1, then 0, then −2. (+2/+1) lies 0.01 eV above the valence-band top and 2.06 eV below the conduction-band bottom. (+1/0) lies 0.37 eV above the valence-band top and 1.70 eV below the conduction-band bottom. (0/−2) lies 1.47 eV above the valence-band top and 0.60 eV below the conduction-band bottom. It takes more than one electron at once, but there the charge −1 lies 0.05 eV higher, so near that a negative U isn't shown.", "Counting from the valence-band top, the study from r²SCAN+rVV10's energies, in the same gap, has (+2/+1) at 0.02 eV; (+1/0) at 0.41 eV; (0/−1) at 1.35 eV; (−1/−2) at 1.38 eV.", "At a charge of +2, it has 4 Te at 2.95 to 3.03 Å, where Cd had 4 Te at 2.84 Å. At a charge of +1, with one unpaired electron and 82% of the atoms' spin on two Te, it has 4 Te at 2.87 to 3.35 Å, where Cd had 4 Te at 2.84 Å, and lies 0.5 Å off the site. At a charge of 0, it has 3 Te at 2.83 to 3.00 Å, where Cd had 4 Te at 2.84 Å (of which 1 Te is now 3.70 Å away), and lies 0.9 Å off the site. At a charge of −2, it has 2 Te at 2.87 to 3.18 Å and 2 Cd at 2.91 Å, where Cd had 4 Te at 2.84 Å (of which 2 Te are now 3.70 Å away), and lies 1.6 Å off the site, and one Te atom has moved 1.2 Å away from the defect's site, and two Te have formed a bond of 3.27 Å.", "That near the valence-band top, and at so high a charge, (+2/+1) may not lie in the gap at all, given the error of the correction for the cell's size."], "on_the_method": {"known_error": "This sort of defect wasn't checked systematically, but donors' levels deeper than 0.1 eV were 0.3 eV from measured ones on average, and anion vacancies' 0.5 eV."}}, "run_times": {"this_property": ["Our DFT code, r²SCAN single point, 2 runs (8 atoms): 8 s (36 k-points) and 11 s (147 k-points) on 4 vCPUs (AMD EPYC).", "Our DFT code, r²SCAN single point with band energies, 2 runs (8 atoms, 36 k-points): 7 s (bands at 3 k-points) and 16 s (bands at 39 k-points) on 4 vCPUs (AMD EPYC).", "Our DFT code, HSE06 single point with band energies (8 atoms, 75 k-points, bands at 2 k-points): 69 s on 16 vCPUs (AMD EPYC).", "Our DFT code, r²SCAN single point with band energies (8 atoms, 75 k-points, bands at 4 k-points): 9 s on 4 vCPUs (AMD EPYC).", "Our DFT code, r²SCAN DFPT Γ-point phonons, permittivity and Born charges with their ground state (8 atoms, 75 k-points, 6×6×6 k-mesh for the density and further k-points of its own for the field's response): 51 s on 16 vCPUs (AMD EPYC).", "pydefect, finite-size charge corrections, 32 runs: 2 to 3 s each on 4 vCPUs, summing to 67 s.", "Its runs, timed or not, include those on the perfect crystal, and the semilocal search for the defect's structures."]}}